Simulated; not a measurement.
{"formula": "Bi2Si2O7", "space_group": "C2/m", "property": "phonon spectrum", "method": {"name": "harmonic phonons by finite displacements in r²SCAN", "program": "Our DFT code for the forces and phonopy 4.13 for the interpolation, with our own scripts for the force constants and sums", "known_error": "In our tests of r²SCAN, 11 of 136 crystals with a measured structure had an imaginary mode, and in 7 crystals whose lowest mode was at 20i to 73i cm⁻¹, VASP's lay within 9 cm⁻¹ of it."}, "notes": ["The force constants are from frozen waves at 9 distinct wavevectors, on a superlattice that is at least 14 Å across.", "The LO–TO splitting is from Born charges and ε∞ found by perturbation theory in our DFT code with r²SCAN.", "The optical frequencies at Γ are without the shift of the longitudinal modes.", "The zone's boundary is listed only where a wave doubles the cell.", "The dispersion's lines are in the reciprocal axes of the conventional cell, and run from Γ up to the wave that doubles the primitive cell. A point with * is interpolated, which is least sure for the lowest branches, and can make a real mode imaginary. At ζ = 0 the longitudinal modes have their shift for that direction.", "A negative frequency is an imaginary one.", "Wavevectors q are in the reciprocal axes of the conventional cell. After ≡ comes the shortest equivalent one.", "The vibrations are calculated without spin–orbit coupling, which can shift them with such heavy atoms.", "The remaining notes are on the crystal's structure and ground state.", "With spin–orbit coupling a gap in r²SCAN is usually too narrow, so it needn't be nearer the real one than the gap without."], "caution": "Some of these results are doubtful; see the notes after them.", "values": {"has_imaginary_modes": true, "most_imaginary_frequency_cm-1": -49, "most_imaginary_at": "q = (1, 0, 1/2) ≡ (0, 1, 1/2)", "highest_frequency_cm-1": 1107, "optical_frequencies_at_gamma_cm-1": [59, 122, 125, 125, 131, 152, 161, 172, 176, 186, 196, 203, 329, 353, 369, 377, 432, 449, 465, 487, 494, 519, 635, 827, 834, 857, 879, 896, 919, 1050], "highest_longitudinal_frequency_at_gamma_cm-1": 1107, "frequencies_at_zone_boundary_cm-1": {"q = (1, 0, 1/2) ≡ (0, 1, 1/2)": [-49, 40, 68, 79, 85, 107, 134, 136, 142, 159, 174, 208, 212, 225, 235, 282, 339, 346, 393, 418, 449, 473, 502, 502, 522, 636, 840, 840, 874, 884, 902, 964, 1053], "q = (0, 0, 1/2)": [-43, 54, 72, 81, 123, 128, 128, 143, 168, 188, 196, 224, 253, 289, 295, 320, 323, 349, 358, 375, 448, 452, 488, 506, 530, 635, 838, 859, 871, 902, 903, 992, 1058], "q = (1, 0, 0) ≡ (0, 1, 0)": [13, 21, 63, 84, 101, 128, 135, 152, 166, 186, 189, 217, 223, 295, 310, 317, 326, 360, 391, 430, 438, 443, 461, 482, 550, 642, 814, 851, 875, 885, 917, 996, 1053], "q = (1/2, 1/2, 0)": [30, 41, 59, 72, 108, 125, 130, 146, 147, 180, 184, 186, 216, 246, 283, 298, 345, 375, 404, 422, 446, 454, 497, 529, 537, 618, 837, 842, 867, 907, 912, 936, 1078], "q = (1/2, 1/2, 1/2)": [50, 56, 66, 81, 95, 129, 133, 136, 158, 169, 183, 205, 206, 270, 277, 307, 325, 333, 398, 409, 450, 478, 495, 500, 532, 615, 819, 862, 870, 904, 918, 940, 1056]}, "dispersion_cm-1": {"(ζ, 0, 0)": {"ζ = 0": [0, 0, 0, 59, 122, 125, 125, 147, 161, 172, 176, 184, 196, 203, 245, 329, 354, 369, 377, 449, 452, 487, 494, 519, 545, 635, 834, 857, 876, 879, 896, 919, 1098], "ζ = 5/12*": [-36, 54, 58, 72, 112, 113, 121, 143, 151, 176, 198, 204, 220, 224, 241, 317, 363, 368, 397, 439, 442, 456, 502, 529, 535, 621, 828, 865, 873, 885, 914, 921, 1086], "ζ = 1/2*": [-28, 48, 60, 73, 107, 116, 131, 142, 155, 173, 202, 206, 233, 233, 238, 316, 363, 373, 397, 430, 438, 455, 499, 525, 534, 622, 827, 866, 871, 883, 913, 934, 1081], "ζ = 1": [13, 21, 63, 84, 101, 128, 135, 152, 166, 186, 189, 217, 223, 295, 310, 317, 326, 360, 391, 430, 438, 443, 461, 482, 550, 642, 814, 851, 875, 885, 917, 996, 1053]}, "(0, ζ, 0)": {"ζ = 0": [0, 0, 0, 59, 122, 125, 125, 131, 152, 161, 172, 186, 196, 197, 303, 329, 353, 369, 377, 432, 449, 465, 494, 495, 554, 635, 827, 834, 857, 879, 919, 1003, 1050], "ζ = 1/3*": [-15, 38, 48, 64, 98, 120, 130, 140, 156, 167, 172, 195, 215, 219, 299, 329, 347, 361, 374, 434, 445, 461, 485, 494, 555, 638, 825, 837, 864, 880, 920, 1000, 1051], "ζ = 1/2*": [-10, 48, 61, 67, 89, 127, 133, 152, 157, 166, 167, 203, 226, 247, 300, 330, 335, 360, 372, 435, 441, 459, 474, 494, 555, 640, 822, 841, 871, 879, 920, 998, 1052], "ζ = 1": [13, 21, 63, 84, 101, 128, 135, 152, 166, 186, 189, 217, 223, 295, 310, 317, 326, 360, 391, 430, 438, 443, 461, 482, 550, 642, 814, 851, 875, 885, 917, 996, 1053]}, "(0, 0, ζ)": {"ζ = 0": [0, 0, 0, 59, 122, 125, 125, 131, 152, 161, 172, 176, 196, 203, 262, 329, 353, 369, 377, 434, 449, 469, 487, 494, 519, 635, 828, 857, 879, 896, 919, 988, 1060], "ζ = 1/4*": [18, 45, 61, 87, 110, 128, 129, 148, 158, 161, 191, 198, 234, 258, 262, 314, 337, 364, 364, 437, 439, 453, 478, 502, 525, 636, 832, 859, 870, 905, 912, 986, 1057], "ζ = 1/2": [-43, 54, 72, 81, 123, 128, 128, 143, 168, 188, 196, 224, 253, 289, 295, 320, 323, 349, 358, 375, 448, 452, 488, 506, 530, 635, 838, 859, 871, 902, 903, 992, 1058]}}, "density_of_states": {"bin_width_cm-1": 100, "percent_of_modes": [13, 21, 12, 11, 13, 6, 3, 0, 11, 7, 3, 0], "percent_imaginary": 0.6}, "mean_frequency_cm-1": null, "zero_point_energy_meV_per_atom": null, "vibrational_entropy_J_per_K_mol_atoms": null, "isochoric_heat_capacity_J_per_K_mol_atoms": null}, "structure": {"cell": {"a": 7.093, "b": 9.271, "c": 4.714, "beta": 99.98}, "sites": [["Bi", "4g", 0, 0.306, 0], ["Si", "4i", 0.2185, 0, 0.4285], ["O", "2c", 0, 0, 0.5], ["O", "4i", 0.3692, 0, 0.7355], ["O", "8j", 0.2503, 0.1455, 0.251]], "relaxed_in": "r²SCAN", "starting_structure": "a calculated one, made by putting other elements into a structure from the Materials Project or the Crystallography Open Database and relaxing it with the learned potential PET-OMat"}, "ground_state": {"method": "r²SCAN", "program": "our DFT code", "energy_above_hull_meV_per_atom": 53, "magnetic_order": "none"}, "notes_on_the_results": {"notes": ["There are imaginary modes at 2 of the 9 wavevectors that were calculated. The lowest calculated mode is 49i cm⁻¹ at q = (1, 0, 1/2) ≡ (0, 1, 1/2). It has 67% of its kinetic energy on Bi, 23% on O and 11% on Si. O moves furthest. So the crystal would distort at 0 K, unless zero-point motion prevents it. Heat can make such a structure stable, which harmonic phonons can't show.", "The sums over the modes don't count as values, since they need every mode to be real. With every imaginary mode, which is 0.6% of all, taken as a real one of the same size, the sums over the zone give a mean frequency of 407 cm⁻¹, a zero-point energy of 75.7 meV per atom, and at 298 K an entropy of 21.4 and a heat capacity of 17.8 J/(K·mol of atoms). The lowest gap in the spectrum runs from 555 to 612 cm⁻¹.", "The remaining notes are on the crystal's structure and ground state.", "Without spin–orbit coupling, a wide gap in r²SCAN of an oxide of Bi is typically within about 10% of the measured edge of absorption."]}, "run_times": {"this_property": ["Our DFT code, r²SCAN single point, 23 runs (11 atoms, 128 k-points): 14 to 25 s each on 4 vCPUs (AMD EPYC), summing to 7.7 min.", "Our DFT code, r²SCAN single point, 104 runs: from 8 s (22 atoms, 64 k-points) to 38 s (44 atoms, 32 k-points) on 16 vCPUs (AMD EPYC), summing to 32 min.", "Our DFT code, r²SCAN DFPT permittivity and Born charges with their ground state (11 atoms, 96 k-points, further k-points of its own for the field's response): 9 s on 16 vCPUs (AMD EPYC).", "phonopy, phonon spectrum and thermal properties from given force constants (11 atoms): 4 s on 4 vCPUs (AMD EPYC).", "phonopy, phonon density of states from given force constants (11 atoms): 3 s on 4 vCPUs (AMD EPYC).", "phonopy, phonon dispersion from given force constants (11 atoms): 2 s on 4 vCPUs (AMD EPYC).", "Together these used 9.1 vCPU-hours."]}}